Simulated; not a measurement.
{"formula": "Li2ZnSnSe4", "space_group": "Pc", "property": "point defect", "of": {"defect": "Sb on Sn's site"}, "method": {"name": "HSE06 supercell at one k-point, with the atoms held where r²SCAN left them after a search in PBEsol, and corrected for its size", "program": "VASP 6.6.1, with our DFT code for the band gap and the permittivities, and pydefect 0.10.1 for the correction"}, "notes": ["Charges from +1 to −1 were calculated, in a supercell of 48 atoms whose images lie 9.8 Å apart. There, at one mean-value k-point, away from Γ, VASP relaxed nine defect structures with PBEsol, and then, with r²SCAN, the best at each charge that the defect held. A relaxation stops, often at its first step in the second functional, once it is predicted to gain under 4 meV more in the first or 8 meV in the second, and that gain is counted. One that runs out of steps may have up to 50 meV left. The size correction (after Kumagai and Oba) uses a static permittivity of 7.5 to 8.3 by axis.", "Only the nearest neighbours are listed, so longer bonds may be left out.", "The remaining notes are on the crystal's structure and ground state.", "The gap in r²SCAN is typically 20 to 30% too narrow, by our tests."], "caution": "Some of these results are doubtful; see the notes after them.", "structure": {"cell": {"a": 6.732, "b": 7.068, "c": 10.738, "beta": 128.78}, "sites": [["Li", "2a", 0, 0.1598, 0], ["Li", "2a", 0.2534, 0.335, 0.755], ["Zn", "2a", 0.7475, 0.3249, 0.2509], ["Sn", "2a", 0.4995, 0.1729, 0.5028], ["Se", "2a", 0.1166, 0.1822, 0.4982], ["Se", "2a", 0.382, 0.3277, 0.2515], ["Se", "2a", 0.6275, 0.1673, 0.0086], ["Se", "2a", 0.8689, 0.3455, 0.7507]], "relaxed_in": "r²SCAN", "starting_structure": "a measured one from the Crystallography Open Database"}, "values": {"host_band_gap_eV": 2.57, "stable_charges": [1, 0, -1], "transition_levels": [{"charges": "+1/0", "above_valence_band_eV": 1.49, "below_conduction_band_eV": 1.08}, {"charges": "0/-1", "above_valence_band_eV": 1.98, "below_conduction_band_eV": 0.59}]}, "ground_state": {"method": "r²SCAN", "program": "our DFT code", "energy_above_hull_meV_per_atom": 0, "magnetic_order": "none"}, "notes_on_the_results": {"notes": ["VASP then ran HSE06 on three of the defect's structures and on the perfect cell, with the atoms held. Those are the states that were stable in r²SCAN or might become so, and the hybrid hasn't tested any other charge. The valence-band top is the perfect cell's highest level, moved by r²SCAN's step from its k-point to the true top, and the gap of 2.6 eV is HSE06's by our DFT code. These values leave out spin–orbit coupling, which narrows the ground state's gap by 0.10 eV.", "As the Fermi level rises through the gap, the defect's charge goes from +1 to 0, then −1. (+1/0) lies 1.49 eV above the valence-band top and 1.08 eV below the conduction-band bottom. (0/−1) lies 1.98 eV above the valence-band top and 0.59 eV below the conduction-band bottom.", "Counting from the valence-band top, the study from r²SCAN's energies, in the same gap, has (+1/0) at 1.32 eV; (0/−1) at 1.86 eV.", "At a charge of +1, it has 4 Se at 2.52 Å, where Sn had 4 Se at 2.54 Å. At a charge of 0, with one unpaired electron and 92% of the atoms' spin on four Se and one Sb, it has 4 Se at 2.62 to 2.64 Å, where Sn had 4 Se at 2.54 Å. At a charge of −1, it has 4 Se at 2.72 to 2.83 Å, where Sn had 4 Se at 2.54 Å.", "HSE06 often makes so wide a gap too narrow, by a few tenths of an eV or, in the widest, by over 2 eV, so levels may lie further from one edge or both than is given, and one just inside the true gap may be missed."], "on_the_method": {"known_error": "Twenty donors' levels were 0.13 eV from measured ones on average, but the eight deeper than 0.1 eV were 0.3 off and the worst 1.2."}}, "run_times": {"this_property": ["Our DFT code, r²SCAN single point (16 atoms, 36 k-points): 26 s on 4 vCPUs (Intel Xeon).", "Our DFT code, HSE06 single point with band energies (16 atoms, 36 k-points, bands at 3 k-points): 4.6 min on 16 vCPUs (Intel Xeon).", "Our DFT code, r²SCAN single point with band energies (16 atoms, 54 k-points, bands at 4 k-points): 28 s on 4 vCPUs (Intel Xeon).", "Our DFT code, r²SCAN DFPT Γ-point phonons, permittivity and Born charges with their ground state (16 atoms, 36 k-points, further k-points of its own for the field's response): 2.0 min on 16 vCPUs (AMD EPYC).", "pydefect, finite-size charge corrections, 10 runs: 2 to 3 s each on 4 vCPUs, summing to 27 s.", "Its runs, timed or not, include those on the perfect crystal, and the semilocal search for the defect's structures."]}}